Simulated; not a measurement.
{"formula": "VPN3", "space_group": "Amm2", "property": "plasma frequency and Fermi velocity", "method": {"name": "r²SCAN", "program": "The DFT code and BoltzTraP2 26.3.1", "known_error": "In our tests on 28 metals, its plasma frequencies missed the measured ones by 13% in the median and were mostly too high, most of all in the magnets Fe and FeSn, at 1.7 and 2.6 times the measured."}, "notes": ["BoltzTraP2 interpolated the bands from 1332 irreducible k-points. The sums over the Fermi surface are at 300 K, without spin–orbit coupling. The plasma frequency is Drude's, unscreened. All electrons are taken to have one mean free path λ, which isn't calculated. Correlations that make electrons heavier are left out.", "These are the figures of the magnetic order that is given, and can change much with that order.", "The remaining notes are on the crystal's structure and ground state.", "r²SCAN can give a metal moments that are too large, or that the real one lacks, and can choose the wrong order."], "caution": "Some of these results are doubtful; see the notes after them.", "values": {"plasma_frequency_eV": 1.43, "rms_fermi_velocity_1e5_m_per_s": 2.66, "resistivity_times_mean_free_path_1e-16_ohm_m2": 65.8, "lowest_plasma_frequency_eV": 0.55, "highest_plasma_frequency_eV": 2.08, "resistivity_times_mean_free_path_along_best_axis_1e-16_ohm_m2": 33.2, "resistivity_times_mean_free_path_along_worst_axis_1e-16_ohm_m2": 404, "spin_polarisation_of_current_percent": 29}, "structure": {"cell": {"a": 2.736, "b": 5.222, "c": 8.59}, "sites": [["V", "2a", 0, 0, 0], ["P", "2b", 0.5, 0, 0.3383], ["N", "2a", 0, 0, 0.2262], ["N", "4e", 0.5, 0.2411, 0.9395]], "relaxed_in": "r²SCAN", "starting_structure": "a calculated one from the Alexandria database"}, "ground_state": {"method": "r²SCAN", "program": "dft", "energy_above_hull_meV_per_atom": 61, "magnetic_order": "ferromagnetic", "kind_of_order_is_decided_in_this_method": false}, "notes_on_the_results": {"notes": ["The plasma frequency is 2.08 eV along a, 1.23 along b and 0.55 along c, with a root mean square of 1.43.", "The resistivity times λ is 33.2 × 10⁻¹⁶ Ω m² along a, 77.2 along b and 404 along c, with a harmonic mean of 65.8.", "The mean plasma frequency is 1.15 eV for the majority spin and 0.85 eV for the minority spin, which add in squares. In these sums the two spins have 0.08 and 0.06 states per eV and atom, with root-mean-square velocities of 2.86 and 2.38 × 10⁵ m/s. With one relaxation time, the current's spin polarisation is 29%, in favour of the majority spin.", "In this method it has few carriers, whose number rests on a slight overlap of the bands, so these figures are only rough.", "The remaining notes are on the crystal's structure and ground state.", "The magnetic order is undecided, since the lowest states are too close to rank with confidence.", "The ground state's bands, in r²SCAN, touch or overlap only slightly, and that functional can close a real gap."]}, "run_times": {"this_property": ["r²SCAN single point with band energies, 5 runs (5 atoms, 1,440 k-points, spin-polarised): from 12 s (bands at 198 k-points) to 19 s (bands at 1,332 k-points) on 16 vCPUs (AMD EPYC), summing to 75 s.", "BoltzTraP2, band interpolation and Boltzmann transport, 3 runs (5 atoms, 4 bands): from 3 s (198 irreducible k-points) to 9 s (1,332 irreducible k-points) on 4 vCPUs (AMD EPYC), summing to 16 s.", "Together these used 21 vCPU-minutes."]}}